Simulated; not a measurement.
{"formula": "In2Rh3O8", "space_group": "C2/m", "property": "electric field gradients and quadrupole couplings", "method": {"name": "r²SCAN", "program": "dft", "known_error": "In our tests on 74 crystals, none a known magnet or with a U, 83 quadrupole couplings lay typically 10% from the measured ones, but small ones can be far off, and in four salts with nearly degenerate d orbitals Fe's Mössbauer splittings were mostly 1.6 to 3 times too large."}, "notes": ["The gradients are for atoms at rest. Vzz is the tensor's principal value of largest size. A coupling is the size of eQVzz/h, for the isotope's tabulated quadrupole moment Q (Stone, IAEA, INDC(NDS)-0833, 2021). A site's number counts its element's sites in the structure's order.", "Spin–orbit coupling is left out, which can move the gradients at and beside In. In our tests it moved some heavy elements' by next to nothing, and Bi's in Bi₂Se₃ by over half.", "The gradients are those of the magnetic state, whose order, uneven filling of the orbitals or slight distortion can give a site a gradient or an asymmetry that the structure's symmetry forbids. Where it makes a site's atoms differ, the largest is given. An NQR line leaves out the hyperfine field of that order, which would split it.", "The remaining notes are on the crystal's structure and ground state.", "Without a U, r²SCAN can turn an insulating oxide or halide with moments into a metal.", "r²SCAN can give a metal moments that are too large, or that the real one lacks, and can choose the wrong order."], "values": {"sites": {"In": {"Vzz_1e21_V_per_m2": -6.93, "asymmetry": 0.58, "Vzz_axis": "at 28° to its shortest bond (to O)", "isotope": "115In", "quadrupole_coupling_size_MHz": 129, "highest_NQR_line_MHz": 21.0}, "Rh1": {"Vzz_1e21_V_per_m2": 3.79, "asymmetry": 0.29}, "Rh2": {"Vzz_1e21_V_per_m2": -5.72, "asymmetry": 0.53}, "O1": {"Vzz_1e21_V_per_m2": -3.55, "asymmetry": 0.44, "isotope": "17O", "quadrupole_coupling_size_MHz": 2.2, "highest_NQR_line_MHz": 0.636}, "O2": {"Vzz_1e21_V_per_m2": -8.24, "asymmetry": 0.22, "isotope": "17O", "quadrupole_coupling_size_MHz": 5.1, "highest_NQR_line_MHz": 1.52}, "O3": {"Vzz_1e21_V_per_m2": -4.34, "asymmetry": 0.24, "isotope": "17O", "quadrupole_coupling_size_MHz": 2.69, "highest_NQR_line_MHz": 0.797}}}, "structure": {"cell": {"a": 10.692, "b": 6.047, "c": 5.06, "beta": 109.23}, "sites": [["In", "4i", 0.2795, 0, 0.8452], ["Rh", "2a", 0, 0, 0], ["Rh", "4h", 0, 0.2538, 0.5], ["O", "4i", 0.1065, 0, 0.4183], ["O", "4i", 0.3935, 0, 0.575], ["O", "8j", 0.1199, 0.2233, 0.9001]], "relaxed_in": "r²SCAN", "starting_structure": "a calculated one from the Alexandria database"}, "ground_state": {"method": "r²SCAN", "program": "dft", "energy_above_hull_meV_per_atom": 50, "magnetic_order": "ferromagnetic"}, "notes_on_the_results": {"notes": ["By Löwdin's projections, In's p orbital along the axis of Vzz holds 0.40 electrons, and the two across it 0.36 each on average. These counts move charge from anions to cations, so they compare only between sites with like neighbours, and to about 0.03 electron. In our tests an imbalance of under 0.2 electron followed the gradient poorly.", "At Rh1, Rh2, O1, O2 and O3, a coarser mesh of k-points may change the gradient by up to a quarter, or by 0.04 × 10²¹ V/m² where it is small."]}, "run_times": {"this_property": ["r²SCAN single point with electric field gradients, 2 runs (13 atoms, spin-polarised): 48 s (576 k-points) and 82 s (1,404 k-points) on 16 vCPUs (AMD EPYC).", "r²SCAN single point (13 atoms, 576 k-points, spin-polarised): 45 s on 16 vCPUs (AMD EPYC).", "Together these used 47 vCPU-minutes."]}}